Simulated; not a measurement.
{"formula": "Au2CuGa", "space_group": "Amm2", "property": "relaxed structure and formation energy", "method": {"name": "r²SCAN", "program": "dft", "known_error": "On alloys and other crystals with few anions or none in our tests, it missed measured formation enthalpies by 0.05 eV per atom and volumes by 1.5% on average. Its competing phases and elements may have used any of our builds. Put on one zero, their energies agreed within 0.13 meV per atom in nine of ten, but about one magnetic run in fifty ended in another state."}, "notes": ["A learned potential took the relaxation's first steps, and DFT finished it. No distortion of lower symmetry was looked for, except any that an order of spins or orbitals brings, so the crystal may be unstable against one.", "The values with spin–orbit coupling rest on a further run, with no atom moved. All the others leave it out.", "The hull is built from a list of measured and predicted phases of these elements, in the same method. Most of those were relaxed by a learned potential and then loosely by DFT, which in a few left the potential's cell as it was.", "In our tests the cohesive energies of 22 transition metals missed by 0.4 eV per atom on average, and a compound carries its elements' errors in proportion.", "The states at the Fermi level are averaged over about 0.1 eV.", "The formation energy is relative to fcc Au, fcc Cu and α-Ga."], "values": {"formation_energy_eV_per_atom": -0.091, "energy_above_hull_meV_per_atom": 46, "cohesive_energy_eV_per_atom": 3.49, "band_gap_eV": 0.0, "states_at_fermi_level_per_eV_per_atom": 0.26, "unenhanced_sommerfeld_coefficient_mJ_per_K2_per_mol_of_atoms": 0.6, "density_g_per_cm3": 14.14, "volume_Å3_per_atom": 15.48, "magnetic_order": "none", "formation_energy_with_spin_orbit_eV_per_atom": -0.1, "band_gap_with_spin_orbit_eV": 0.0, "states_at_fermi_level_with_spin_orbit_per_eV_per_atom": 0.26, "dimensions_of_bonding": 3, "is_polar": true, "nearest_neighbours_Å": {"Cu–Ga": 2.51, "Au–Ga": 2.71}, "neighbours": {"Au": "4 Ga (2 at 2.71 and 2 at 2.78 Å), 4 Cu (2 at 2.74 and 2 at 2.75 Å) and 5 Au (1 at 2.95, 2 at 2.98 and 2 at 3.09 Å)", "Cu": "1 Ga at 2.51 Å, 8 Au (4 at 2.74 and 4 at 2.75 Å) and 2 Cu at 3.09 Å", "Ga": "1 Cu at 2.51 Å, 8 Au (4 at 2.71 and 4 at 2.78 Å) and 2 Ga at 3.09 Å"}, "lowest_mixture_of_other_formulas": [{"formula": "CuAu", "space_group": "P4/mmm", "share_of_atoms": 0.5, "formation_energy_eV_per_atom": -0.055, "structure_is_from": "the Materials Project"}, {"formula": "AuGa", "space_group": "Pnma", "share_of_atoms": 0.5, "formation_energy_eV_per_atom": -0.219, "structure_is_from": "the Materials Project"}], "energy_above_that_mixture_meV_per_atom": 46}, "structure": {"cell": {"a": 3.093, "b": 6.796, "c": 5.89}, "sites": [["Au", "4d", 0, 0.2171, 0], ["Cu", "2b", 0.5, 0, 0.2921], ["Ga", "2b", 0.5, 0, 0.7181]], "relaxed_in": "r²SCAN", "before_relaxation": {"source": "a calculated one from the Alexandria database", "space_group": "Amm2", "cell": {"a": 3.27, "b": 6.645, "c": 5.943}, "sites": [["Au", "4d", 0, 0.2227, 0], ["Cu", "2b", 0.5, 0, 0.2852], ["Ga", "2b", 0.5, 0, 0.7231]]}}, "notes_on_the_results": {"notes": ["Another structure of this formula, one built by analogy with a form of Au₂CuAl, in space group Fm-3m, lies 9 meV per atom above the crystal.", "No lower state came from starting with parallel spins."]}, "run_times": {"relaxation_and_ground_state": ["The learned potential PET-MAD, first guess at the structure, which DFT may not use (4 atoms): 12 s on 4 vCPUs (Intel Xeon).", "r²SCAN single point, 4 runs (4 atoms): from 8 s (512 k-points, light settings) to 14 s (512 k-points, spin-polarised, light settings) on 4 vCPUs (AMD EPYC), summing to 42 s.", "r²SCAN relaxation (4 atoms, 588 k-points, 9 steps): 25 s on 4 vCPUs (AMD EPYC).", "r²SCAN relaxation (4 atoms, 3,388 k-points, 7 steps): 31 s on 16 vCPUs (AMD EPYC).", "r²SCAN single point with band energies (4 atoms, 686 k-points, bands at 562 k-points): 23 s on 4 vCPUs (AMD EPYC).", "r²SCAN single point with density of states (4 atoms, 2,662 k-points): 31 s on 4 vCPUs (AMD EPYC).", "r²SCAN+SOC single point with density of states (4 atoms, 2,662 k-points): 36 s on 16 vCPUs (AMD EPYC).", "Together these used 27 vCPU-minutes."]}}